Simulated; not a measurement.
{"formula": "TiS3", "space_group": "P2_1/m", "property": "point defect", "of": {"defect": "P on S's site", "site": ["S", "2e", 0.0293, 0.25, 0.822]}, "method": {"name": "r²SCAN+rVV10 supercell at one k-point, searched from several starting structures in PBEsol, corrected for its size, and set against HSE06's band edges", "program": "VASP 6.6.1, with our DFT code for the band edges and the permittivity, and pydefect 0.10.1 for the correction", "known_error": "Twenty-four acceptors' levels were 0.26 eV from measured ones on average, and mostly too deep; formation energies were 0.5 eV off for Schottky and Frenkel pairs, nearly all in halides, and a like calculation of neutral oxygen vacancies was 0.8 eV off."}, "caution": "Some of these results are doubtful; see the notes after them.", "structure": {"cell": {"a": 4.996, "b": 3.403, "c": 8.818, "beta": 97.44}, "sites": [["Ti", "2e", 0.2155, 0.25, 0.3476], ["S", "2e", 0.0293, 0.25, 0.822], ["S", "2e", 0.6227, 0.25, 0.8254], ["S", "2e", 0.7381, 0.25, 0.4498]], "relaxed_in": "r²SCAN+rVV10", "starting_structure": "a measured one from the Crystallography Open Database"}, "values": {"host_band_gap_eV": 1.09, "stable_charges": [3, 1, 0, -1], "transition_levels": [{"charges": "+3/+1", "above_valence_band_eV": 0.15, "below_conduction_band_eV": 0.94}, {"charges": "+1/0", "above_valence_band_eV": 0.28, "below_conduction_band_eV": 0.81}, {"charges": "0/-1", "above_valence_band_eV": 0.53, "below_conduction_band_eV": 0.56}], "formation_energy_with_fermi_level_at_valence_band_top_eV": {"+3": 1.49, "+2": 1.86, "+1": 1.79, "0": 2.07, "-1": 2.59}, "formation_energy_with_fermi_level_in_mid_gap_eV": 2.05, "growth_for_these_energies": {"favours_the_defect": "most", "chemical_potentials_from_elements_at_0_K_eV": {"P": -0.62, "S": -0.1}, "in_equilibrium_with": ["solid TiS₂ from the Materials Project", "solid TiP₂S₆ from the Materials Project"]}, "unpaired_electrons": {"+3": 0, "+1": 0, "0": 1, "-1": 0}, "capture_of_a_carrier": {"charge_before": 0, "captures": "electron", "zero_phonon_line_eV": 0.56, "relaxation_energy_eV": 0.24, "mean_phonon_energy_meV": 35, "huang_rhys_factor": 6.8, "classical_barrier_to_nonradiative_capture_eV": 0.11, "emission_peak_if_radiative_eV": 0.33, "emission_width_at_300_K_eV": 0.28}}, "ground_state": {"method": "r²SCAN+rVV10", "program": "our DFT code", "energy_above_hull_meV_per_atom": 0, "magnetic_order": "none"}, "notes_on_the_results": {"notes": ["Charges from +3 to −1 were calculated, in a supercell of 48 atoms whose images lie 9.6 Å apart. There, at one mean-value k-point, away from Γ, VASP relaxed 16 defect structures with PBEsol, and then, with r²SCAN+rVV10, the best at each charge that the defect held. A relaxation stops, often at its first step in the second functional, once it is predicted to gain under 4 meV more in the first or 8 meV in the second, and that gain is counted. One that runs out of steps may have up to 50 meV left. The size correction (after Kumagai and Oba) uses a static permittivity of 7 to 21 by axis, from our DFT code's perturbation theory with r²SCAN. That functional gives this crystal a direct gap of only 0.52 eV, so the permittivity is a rough one, from a coarse k-mesh that avoids the points of high symmetry. Of three sites it is on the one that is lowest at a charge of −1, by 0.03 and 0.62 eV in PBEsol. Its other charges were started only there, and on another site its levels may differ.", "Aligned by the mean electrostatic potential, HSE06's valence-band top lies 0.25 eV below r²SCAN+rVV10's, and its conduction-band bottom 0.35 eV above r²SCAN+rVV10's, whose gap is 0.48 eV with the supercell's settings. Unless it is said below, a deep level stays put while those edges move, so its depth changes by that edge's shift.", "The level (+3/+1) takes more than one electron at once (negative U), and there the charge +2 lies 0.22 eV higher.", "At a charge of −1, it has 1 S at 2.07 Å and 2 Ti at 2.47 Å, where S had 1 S at 2.04 Å and 2 Ti at 2.48 Å. At a charge of 0, with one unpaired electron and 64% of the atoms' spin on one Ti and one P, it has 1 S at 2.03 Å and 2 Ti at 2.47 to 2.59 Å, where S had 1 S at 2.04 Å and 2 Ti at 2.48 Å. At a charge of +1, it has 2 S at 2.04 to 2.33 Å and 1 Ti at 2.42 Å, where S had 1 S at 2.04 Å and 2 Ti at 2.48 Å, and lies 0.7 Å off the site. At a charge of +3, it has 3 S at 2.07 to 2.22 Å, where S had 1 S at 2.04 Å and 2 Ti at 2.48 Å, and lies 1.1 Å off the site.", "At a charge of 0 the defect can capture an electron from the conduction-band bottom, which frees 0.56 eV. The atoms then move, by 1.3 amu^½ Å in mass-weighted distance, and give 0.24 eV to phonons, so the emission peaks at 0.33 eV. Of that relaxation, 0.06 eV is the correction for the cell's size, mostly for the ions' polarisation beyond it. The motion and its forces are only those within the cell. By the forces that set off that motion, the phonons' mean energy is 35 meV, and so the Huang–Rhys factor is 6.8. That makes the band 0.21 eV wide at half its height in the cold, and 0.28 eV at 300 K. The two states' parabolas cross 0.11 eV up, which is the classical barrier to capture without light. Any error in HSE06's gap passes into these energies. Stiff modes rule the phonons' mean energy, so the Huang–Rhys factor is a lower bound. In our tests in GaN, this method's emission peaks were 0.15 to 0.9 eV too low.", "That near the valence-band top, and at so high a charge, (+3/+1) may not lie in the gap at all, given the error of the correction for the cell's size.", "The level (+3/+1) lies inside r²SCAN's own valence band, and would leave the gap if it moved with that edge to HSE06's. Only the nearest neighbours are listed, so longer bonds may be left out.", "The remaining notes are on the crystal's structure and ground state.", "Learned potentials relaxed some other structures of this formula and put them higher, and DFT didn't calculate them, so one may still be lower.", "In r²SCAN+rVV10, a gap as narrow as this crystal's is often half the real one, or less."]}, "run_times": {"this_property": ["Our DFT code, r²SCAN single point, 2 runs (8 atoms): 4 s (72 k-points) and 7 s (288 k-points) on 4 vCPUs.", "Our DFT code, r²SCAN single point with band energies, 4 runs (8 atoms, 150 k-points): from 5 s (bands at 4 k-points) to 11 s (bands at 244 k-points) on 4 vCPUs, summing to 31 s.", "Our DFT code, HSE06 single point with band energies (8 atoms, 120 k-points, bands at 2 k-points): 48 s on 16 vCPUs (AMD EPYC).", "Our DFT code, r²SCAN DFPT permittivity and Born charges with their ground state (8 atoms, 70 k-points): 3.3 min on 4 vCPUs (Intel Xeon 6975P-C).", "Our DFT code, r²SCAN DFPT Γ-point phonons with their ground state (8 atoms, 70 k-points): 9.9 min on 4 vCPUs (Intel Xeon 6975P-C).", "pydefect, finite-size charge corrections, 19 runs: 2 to 3 s each on 4 vCPUs (AMD EPYC), summing to 49 s.", "Its runs, timed or not, include those on the perfect crystal, and any on an element, but not those behind its hull of competing phases."]}}